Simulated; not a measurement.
{"subject": "In₂O₃ with Y on 3.12% of the In sites (9.5×10²⁰ cm⁻³)", "series": ["Dopants on 3.12% of the In sites of In₂O₃ (9.5×10²⁰ cm⁻³)", "Y on In in In₂O₃"], "host": {"name": "In₂O₃", "space_group": "Ia-3", "conventional_vectors_ang": {"a": [0.0, 0.0, -10.157], "b": [0.0, 10.157, 0.0], "c": [10.157, 0.0, 0.0]}, "about": "Its lattice was relaxed beforehand in our DFT code, with r²SCAN.", "conduction_edge_at": "Γ", "valence_edge_at": "0.19 of the way from Γ to H"}, "cell": {"about": "One neutral dopant in a periodic cell with the undoped lattice, so the dopants form an ordered array, all of them substitutional, with no pairs, clusters or compensating defects. It doesn't show whether so much can be dissolved, or how much of it would be active in a real sample. In particular, one neutral dopant can't form a negative DX centre by taking another's electron.", "formula": "In31O48Y", "nearest_dopants_apart_ang": 10.2, "vectors_ang": [[10.157, 0.0, 0.0], [0.0, 10.157, 0.0], [0.0, 0.0, 10.157]]}, "structure": {"method": "r²SCAN in VASP 6.6.1 (our patched build), on a k-mesh of 3×3×3, through Γ, with our own optimiser. PBEsol first relaxed 12 starts with no symmetry in a cell of 80 atoms: the dopant on each of the 2 distinct sites, and on the best one or two, with its neighbours moved out or in, with a bond broken in either of two ways, and shaken. r²SCAN then relaxed the lowest few there, each with the symmetry that it nearly had, and the best once more with no symmetry and a bond stretched. A form with less symmetry is taken only if it's lower by about 0.03 eV. In r²SCAN, a dopant whose valence differs from the replaced atom's began with a moment, and unless one is given lost it, or was lower without it. A hybrid's own relaxation, which wasn't run, might trap a carrier that this leaves free.", "site": "In 24d, beside 6 O", "point_group": "2", "keeps_the_site's_symmetry": true, "dopant's_move_ang": 0.01, "bonds_ang": ["O 2.199", "O 2.199", "O 2.250", "O 2.250", "O 2.304", "O 2.304"], "the_replaced_atom's_bonds_ang": ["O 2.135", "O 2.135", "O 2.205", "O 2.205", "O 2.228", "O 2.228"], "atoms_near_the_dopant_ang": ["Y 0.000 0.000 0.000", "O -1.587 1.000 1.149", "O -1.587 -1.000 -1.149", "O 0.812 -1.358 1.599", "O 0.812 1.358 -1.599", "O 1.249 -1.486 -1.240", "O 1.249 1.486 1.241", "In 2.212 0.014 2.553", "In 2.212 -0.014 -2.553", "In 2.215 -2.554 0.339", "In 2.215 2.555 -0.339", "In -0.347 -2.219 -2.563", "In -0.347 2.219 2.563", "O 3.534 0.964 -1.113", "O 3.534 -0.964 1.113", "In -0.330 -2.885 2.547", "In -0.330 2.885 -2.547", "In -2.902 -0.017 -2.553", "In -2.902 0.017 2.553", "In -2.896 -2.551 -0.348", "In -2.896 2.550 0.349", "O -1.456 -1.334 3.495", "O -1.456 1.334 -3.495", "O 0.857 -0.975 -3.971", "O 0.857 0.975 3.971"], "other_forms": [{"energy_over_it_eV": 0.08, "site": "In 8b, beside 6 O", "point_group": "-3", "keeps_the_site's_symmetry": true, "dopant's_move_ang": 0.0, "bonds_ang": ["O 2.255", "O 2.255", "O 2.255", "O 2.255", "O 2.255", "O 2.255"]}], "notes": ["Another site or form lies close, and the other methods might prefer it."]}, "lattice_strain": {"method": "r²SCAN in VASP 6.6.1 (our patched build): the doped cell's stress, less the undoped cell's and corrected for the plane waves' cutoff and the forces left on its atoms, over the host's stiffness. This is the strain that would free the cell, to first order, averaged over the dopant's orientations. It includes the free carriers' own effect. The bands below are at the undoped lattice, and the gap's further change is the undoped host's under this strain, in r²SCAN.", "known_error": "Against measured lattices, for 17 dopants in Si, Ge, diamond, GaAs, GaSb and two oxides, the median error in the strain over the dopants' density was 0.25 Å³, or 9%, with every sign right, which passed our check. In those oxides, Nb's in SrTiO₃ was 1% too large, and Sn's in In₂O₃ 37% too small. It has no layered host.", "mean_linear_strain_percent": 0.149, "linear_strain_over_the_dopants'_density_ang3": 1.57, "gap's_further_change_eV": -0.025}, "bands": {"method": "Each method is a self-consistent run in VASP 6.6.1 (our patched build) on the structure above, with a Gaussian smearing of 0.08 eV and no spin–orbit coupling. Our own script unfolds its orbitals by projecting them on the host's Bloch states. A doped cell's band edge is where most of the weight of the host's edge state has gone, so the dopant's own states may lie in the gap beyond it. Where the dopant splits degenerate states, an edge or valley is the mean of those that fold onto one k-point of the cell. Changes are from the same cell with no dopant, and an edge's own shift is against the mean potential at the cores of the host's atoms beyond the dopant's neighbours. A share on an atom is that of the weight within all the atoms' spheres. Carriers count as free where over half of their orbital (or 35%, if that gives a whole number of them) lies on the host's few states nearest the edge, or nearly all on its nearest dozen, and the edge itself holds some. Two filled orbitals that share one such state evenly count as one. The plane waves reach 430 eV, with the PAW files In_d_GW, O_GW and Y_sv. The array folds host states near the conduction edge onto each other, and the dopant's self-consistent potential mixes them. The scattering potential is the root-mean-square matrix element between those that first become nearly level, about 1.21 eV from the edge and 0.62 Å⁻¹ apart, times the cell's volume. Where a second band is nearly level at the same wavevector, the mean includes the element with it too, which may be zero by symmetry. In the Born approximation the rate of scattering between them goes as its square. It isn't a mobility, and says nothing of scattering between other states. It's left out where the dopant mixes them strongly with further levels.", "known_error": "For 11 isovalent dopants in tetrahedral hosts and In₂O₃, HSE06's change of gap, with the lattice free, always had the measured sign, and a median error of 0.02 eV, or 18% (15 to 34% in the meta-GGAs). It missed our check on the differences between one host's dopants. In our tests on F in ZnO and Al in Si, a cutoff of 620 eV with finer grids moved the meta-GGAs' change of gap, Fermi level and mass by at most 1%. For Al in 54 atoms of Si, a finer k-mesh moved HSE06's by 3%, 1% and under 1%. The array's shape matters. For 147 dopants in two shapes of cell, scaled to one concentration, r²SCAN's change of gap differed by a median of 0.012 eV (28% of it), and for one in ten by over 0.04 eV, or more than its own size. ", "HSE06, a screened hybrid": {"k_mesh": "2×2×2, shifted off Γ", "spin": "It was run without spin.", "outcome": "It gives no free carriers.", "undoped_gap_eV": 2.587, "gap_change_eV": 0.111, "conduction_edge": {"shift_eV": 0.097, "weight_kept_percent": 97, "on_the_dopant_percent": 0.7}, "valence_edge": {"shift_eV": -0.014, "weight_kept_percent": 97, "on_the_dopant_percent": 0.2}, "gap_between_the_cell's_filled_and_empty_bands_at_the_k_points_run_eV": 2.687, "conduction_band_at_the_level_that_one_electron_for_each_dopant_would_reach": {"slope_over_the_undoped_band's": 0.98, "with_only_the_seven_nearest_put_down_to_the_array": 0.98, "with_the_array's_own_slowing": 0.97, "weight_kept_percent": 97, "on_the_dopant_percent": 0.6, "mostly_in_its_shell": "s", "on_the_replaced_atom_when_undoped_percent": 1.6}, "scattering_potential_for_electrons_eV_ang3": 51.0}, "r²SCAN, a meta-GGA": {"k_mesh": "3×3×3, through Γ", "spin": "It was run without spin.", "outcome": "It gives no free carriers.", "undoped_gap_eV": 1.647, "gap_change_eV": 0.114, "conduction_edge": {"shift_eV": 0.099, "weight_kept_percent": 96, "on_the_dopant_percent": 0.7}, "valence_edge": {"shift_eV": -0.015, "weight_kept_percent": 97, "on_the_dopant_percent": 0.2}, "gap_between_the_cell's_filled_and_empty_bands_at_the_k_points_run_eV": 1.75, "conduction_band_at_the_level_that_one_electron_for_each_dopant_would_reach": {"slope_over_the_undoped_band's": 0.98, "with_only_the_seven_nearest_put_down_to_the_array": 0.98, "with_the_array's_own_slowing": 0.97, "weight_kept_percent": 97, "on_the_dopant_percent": 0.5, "mostly_in_its_shell": "s", "on_the_replaced_atom_when_undoped_percent": 1.7}, "scattering_potential_for_electrons_eV_ang3": 49.0}, "TASK, a meta-GGA made for band gaps": {"k_mesh": "3×3×3, through Γ", "spin": "It was run without spin.", "outcome": "It gives no free carriers.", "undoped_gap_eV": 2.672, "gap_change_eV": 0.113, "conduction_edge": {"shift_eV": 0.097, "weight_kept_percent": 96, "on_the_dopant_percent": 0.6}, "valence_edge": {"shift_eV": -0.016, "weight_kept_percent": 97, "on_the_dopant_percent": 0.1}, "gap_between_the_cell's_filled_and_empty_bands_at_the_k_points_run_eV": 2.775, "conduction_band_at_the_level_that_one_electron_for_each_dopant_would_reach": {"slope_over_the_undoped_band's": 0.99, "with_only_the_seven_nearest_put_down_to_the_array": 0.98, "with_the_array's_own_slowing": 0.97, "weight_kept_percent": 97, "on_the_dopant_percent": 0.5, "on_the_replaced_atom_when_undoped_percent": 1.7}, "scattering_potential_for_electrons_eV_ang3": 60.0}, "LAK, a meta-GGA made for gaps and bonding": {"k_mesh": "3×3×3, through Γ", "spin": "It was run without spin.", "outcome": "It gives no free carriers.", "undoped_gap_eV": 1.913, "gap_change_eV": 0.111, "conduction_edge": {"shift_eV": 0.095, "weight_kept_percent": 96, "on_the_dopant_percent": 0.7}, "valence_edge": {"shift_eV": -0.016, "weight_kept_percent": 97, "on_the_dopant_percent": 0.2}, "gap_between_the_cell's_filled_and_empty_bands_at_the_k_points_run_eV": 2.014, "conduction_band_at_the_level_that_one_electron_for_each_dopant_would_reach": {"slope_over_the_undoped_band's": 0.98, "with_only_the_seven_nearest_put_down_to_the_array": 0.98, "with_the_array's_own_slowing": 0.97, "weight_kept_percent": 97, "on_the_dopant_percent": 0.6, "mostly_in_its_shell": "s", "on_the_replaced_atom_when_undoped_percent": 1.7}, "scattering_potential_for_electrons_eV_ang3": 49.0}, "agreement": "The methods agree on the number of free carriers. At the undoped lattice the gap widens in HSE06, r²SCAN, TASK and LAK."}, "run_times": ["PBEsol relaxation of a doped cell in VASP, 12 runs (80 atoms): 344 to 823 s each on 8 vCPUs (AMD EPYC).", "r²SCAN relaxation of a doped cell in VASP, 3 runs (80 atoms): 1,079 to 3,726 s each on 32 vCPUs (AMD EPYC, Intel Xeon).", "r²SCAN bands of the doped cell in VASP (80 atoms): 1,984 s on 32 vCPUs (Intel Xeon).", "r²SCAN bands of the undoped cell in VASP (80 atoms): 659 s on 32 vCPUs (AMD EPYC).", "TASK bands of the doped cell in VASP (80 atoms): 2,950 s on 32 vCPUs (AMD EPYC).", "the undoped cell's bands in VASP, with no result: 1,878 s on 32 vCPUs (Intel Xeon).", "TASK bands of the undoped cell in VASP (80 atoms): 966 s on 32 vCPUs (AMD EPYC).", "LAK bands of the doped cell in VASP (80 atoms): 1,614 s on 32 vCPUs (AMD EPYC).", "LAK bands of the undoped cell in VASP (80 atoms): 661 s on 32 vCPUs (Intel Xeon).", "HSE06 bands of the doped cell in VASP (80 atoms): 9,863 s on 32 vCPUs (AMD EPYC).", "HSE06 bands of the undoped cell in VASP (80 atoms): 4,072 s on 32 vCPUs (AMD EPYC).", "r²SCAN stress of the doped cell in VASP (80 atoms): 1,315 s on 32 vCPUs (AMD EPYC).", "r²SCAN stress of the undoped cell in VASP (80 atoms): 1,470 s on 16 vCPUs (AMD EPYC)."]}